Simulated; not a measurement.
{"formula": "TlPb2Cl5", "space_group": "P2_1/c", "property": "refractive index and optical absorption", "method": {"name": "r²SCAN with spin–orbit coupling, by independent particles, with the shift that would give HSE06's gap without the coupling, and without excitons, local fields or phonons", "program": "dft", "known_error": "In our tests it missed 15 measured gaps of compounds of Tl, Pb or Bi by 0.4 eV on average, mostly too low, and eight refractive indices were 4% too high."}, "notes": ["Each transition is smeared by 0.1 eV, which limits how well an onset is placed.", "In our tests on five halides of Tl or Pb, HSE06's gap with the coupling was 0.4 to 1.0 eV narrower than the measured one.", "The remaining notes are on the crystal's structure and ground state.", "Without spin–orbit coupling, the gap in r²SCAN+rVV10 of a halide of Tl or Pb is typically about 10% too narrow.", "With spin–orbit coupling a gap in r²SCAN+rVV10 is usually too narrow, so it needn't be nearer the real one than the gap without."], "caution": "The crystal's structure or ground state is in some doubt; see the notes after the results.", "values": {"refractive_index_at_long_wavelengths": 2.22, "electronic_permittivity": 4.91, "refractive_index_at_589_nm": 2.32, "refractive_index_at_589_nm_by_polarisation": {"along c": 2.31, "along b": 2.31, "along a": 2.35}, "birefringence_at_long_wavelengths": 0.035, "birefringence_at_589_nm": 0.041, "abbe_number": 15, "onset_of_direct_absorption_at_1_per_μm_eV": 3.71, "onset_above_band_gap_eV": 0.06, "onset_of_direct_absorption_at_10_per_μm_eV": 3.98, "direct_absorption_at_589_nm_per_μm": 0, "efficiency_of_an_ideal_solar_cell_0.5_μm_thick_by_direct_absorption_percent": 0.5}, "structure": {"cell": {"a": 8.915, "b": 7.851, "c": 12.4, "beta": 90.19}, "sites": [["Tl", "4e", 0.0109, 0.0526, 0.1666], ["Pb", "4e", 0.2464, 0.569, 0.0069], ["Pb", "4e", 0.495, 0.5167, 0.3244], ["Cl", "4e", 0.0422, 0.1777, 0.4167], ["Cl", "4e", 0.2692, 0.6868, 0.7766], ["Cl", "4e", 0.2763, 0.1556, 0.6886], ["Cl", "4e", 0.2787, 0.5389, 0.5011], ["Cl", "4e", 0.4572, 0.167, 0.4041]], "relaxed_in": "r²SCAN+rVV10", "starting_structure": "a calculated one from the Materials Project"}, "ground_state": {"method": "r²SCAN+rVV10", "program": "dft", "energy_above_hull_meV_per_atom": 0, "magnetic_order": "none"}, "notes_on_the_results": {"notes": ["Every transition is moved up by 0.48 eV, which without the coupling would make the least direct gap 4.18 eV, as in HSE06. The coupling narrows r²SCAN's least direct gap by 0.52 eV, to 3.18 eV, which the shift makes 3.66 eV. It narrows r²SCAN's band gap by 0.54 eV, and the same change turns the 4.18 eV in HSE06 into 3.65 eV.", "Some polarisation reaches 1 per μm at 3.66 eV, and at 3.78 eV all of them do, a spread of 0.12 eV. The first polarisation lies at 7° from a and the last nearly perpendicular to the ab plane, 87° apart.", "Up to 11 eV, the mean ε₂, smoothed by 0.1 eV, has a peak of 7.0 at 5.4 eV.", "Without the coupling, by the same functional and shift, absorption would reach 1 per μm at 4.38 eV, which is 0.20 eV above its band gap of 4.18 eV; the spread between polarisations would be 0.27 eV; the index at 589 nm would be 2.24; the Abbe number would be 19.9; a film's efficiency would be 0.0%.", "The remaining notes are on the crystal's structure and ground state.", "The ground state's band edges weren't searched for again with spin–orbit coupling, so its gap with that may be too wide."]}, "run_times": {"this_property": ["r²SCAN single point, 2 runs (32 atoms): 8 s (18 k-points) and 16 s (48 k-points) on 16 vCPUs (AMD EPYC).", "r²SCAN single point with band energies, 2 runs (32 atoms, 18 k-points): 10 s (bands at 5 k-points) and 26 s (bands at 58 k-points) on 16 vCPUs (AMD EPYC).", "HSE06 single point with band energies (32 atoms, 8 k-points, bands at 4 k-points): 31 s on 32 vCPUs (AMD EPYC).", "r²SCAN+SOC single point with band energies (32 atoms, 18 k-points, with a search for the band edges over many further k-points): 43 s on 16 vCPUs (AMD EPYC).", "r²SCAN+SOC single point with independent-particle optics (32 atoms, 18 k-points, 144-point k-mesh for the optics, 614 bands): 10 min on 16 vCPUs (AMD EPYC).", "r²SCAN single point with independent-particle optics, 2 runs (32 atoms, 307 bands): 63 s (24 k-points, 12-point k-mesh for the optics, k·p interpolation between the k-points) and 77 s (18 k-points, 144-point k-mesh for the optics) on 16 vCPUs (AMD EPYC).", "Together these used 4.0 vCPU-hours."]}}